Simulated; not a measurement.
{"formula": "GaPoBr", "space_group": "Pnnm", "property": "relaxed structure and formation energy", "method": {"name": "r²SCAN+rVV10", "program": "our DFT code", "known_error": "On layered crystals in our tests, it missed measured formation enthalpies by 0.08 eV per atom and volumes by 1.9% on average."}, "notes": ["A learned potential took the relaxation's first steps, and DFT finished it. No distortion of lower symmetry was looked for, except any that an order of spins or orbitals brings, so the crystal may be unstable against one.", "The values with spin–orbit coupling rest on a further run, with no atom moved. All the others leave it out. In our tests on six compounds, our DFT code and VASP differed by 0.01 eV per atom on average in the coupling's effect on the formation energy.", "The hull is built from a list of measured and predicted phases of these elements, in the same method. Most of those were relaxed by a learned potential and then loosely by DFT, which in a few left the potential's cell as it was.", "Without spin–orbit coupling, which lowers free atoms of Tl, Pb, Bi and Po, the cohesive energy is too high.", "The density takes Po's mass number as 209.", "Nearly all the compounds of Po from which the hull is built are copies of like elements' compounds, so a missing competing phase is likelier than usual.", "Polonium has no stable isotope, so this crystal is radioactive.", "Without spin–orbit coupling, the gap in r²SCAN+rVV10 of a compound of Pb, Bi or Po can be far wider than the real one, as it is in PbTe and Bi₂Te₃.", "With spin–orbit coupling a gap in r²SCAN+rVV10 is usually too narrow, so it needn't be nearer the real one than the gap without."], "structure": {"cell": {"a": 6.07, "b": 15.006, "c": 4.212}, "sites": [["Ga", "4g", 0.0115, 0.1914, 0], ["Po", "4g", 0.2388, 0.3475, 0], ["Br", "4g", 0.2664, 0.0721, 0]], "relaxed_in": "r²SCAN+rVV10", "before_relaxation": {"source": "a guess, made by putting other elements into another crystal's structure, with its cell estimated from like compounds, by learned potentials and a fit to DFT's volumes", "space_group": "Pnnm", "cell": {"a": 6.109, "b": 15.689, "c": 4.257}, "sites": [["Ga", "4g", 0.0217, 0.1911, 0], ["Po", "4g", 0.2499, 0.3396, 0], ["Br", "4g", 0.2666, 0.0757, 0]]}}, "values": {"formation_energy_eV_per_atom": -0.583, "energy_above_hull_meV_per_atom": 0, "cohesive_energy_eV_per_atom": 2.9, "band_gap_eV": 1.69, "gap_is_direct": true, "least_direct_gap_eV": 1.69, "density_g_per_cm3": 6.21, "volume_Å3_per_atom": 31.97, "magnetic_order": "none", "formation_energy_with_spin_orbit_eV_per_atom": -0.527, "band_gap_with_spin_orbit_eV": 1.11, "least_direct_gap_with_spin_orbit_eV": 1.11, "dimensions_of_bonding": 2, "is_polar": false, "nearest_neighbours_Å": {"Ga–Br": 2.37, "Ga–Po": 2.72}, "neighbours": {"Ga": "1 Br at 2.37 Å and 3 Po (1 at 2.72 and 2 at 2.74 Å)", "Po": "3 Ga (1 at 2.72 and 2 at 2.74 Å)", "Br": "1 Ga at 2.37 Å"}, "lowest_mixture_of_other_formulas": [{"formula": "Ga3Po3Br", "space_group": "Pnma", "share_of_atoms": 0.583, "formation_energy_eV_per_atom": -0.409, "structure_is_by_analogy": true}, {"formula": "GaBr3", "space_group": "P2_1/c", "share_of_atoms": 0.333, "formation_energy_eV_per_atom": -0.912, "structure_is_from": "the Materials Project"}, {"formula": "Po", "space_group": "P3_221", "share_of_atoms": 0.083, "formation_energy_eV_per_atom": -0.024, "lies_below_the_elements_reference": true, "structure_is_by_analogy": true}], "energy_above_that_mixture_meV_per_atom": -38}, "notes_on_the_results": {"notes": ["The strongest bonds, judged by their lengths, form layers, and the shortest contact between those is Br–Br at 3.57 Å.", "The formation energy is relative to α-Ga, simple cubic Po and solid Br₂.", "Another structure of this formula, one built by analogy with a form of InTeBr, in space group P2_1/c, lies 20 meV per atom above the crystal.", "The relaxed crystal is itself among the listed phases, one built by analogy with a form of GaTeCl.", "No moments survive from a start with parallel spins.", "The band gap is direct, at Γ."]}, "run_times": {"relaxation_and_ground_state": ["The learned potential PET-MAD, first guess at the structure, which DFT may not use (12 atoms): 9 s on 4 vCPUs (Intel Xeon).", "Our DFT code, r²SCAN+rVV10 single point, 2 runs (12 atoms): 33 s (16 k-points) and 98 s (24 k-points, spin-polarised) on 4 vCPUs (Intel Xeon).", "Our DFT code, r²SCAN+rVV10 relaxation (12 atoms, 24 k-points, 18 steps): 9.2 min on 4 vCPUs (Intel Xeon).", "Our DFT code, r²SCAN+rVV10 relaxation (12 atoms, 100 k-points, 2 steps): 34 s on 16 vCPUs (Intel Xeon).", "Our DFT code, r²SCAN+rVV10 single point with band energies (12 atoms, 24 k-points, bands at 57 k-points): 22 s on 16 vCPUs (Intel Xeon).", "Our DFT code, r²SCAN+rVV10 single point with band energies (12 atoms, 24 k-points, bands at 4 k-points): 39 s on 4 vCPUs (Intel Xeon).", "Our DFT code, r²SCAN+rVV10+SOC single point with band energies, 2 runs (12 atoms, 16 k-points): 83 s (bands at 12 k-points) and 11 min (with a search for the band edges over many further k-points) on 16 vCPUs (Intel Xeon).", "Together these used 4.5 vCPU-hours."]}}